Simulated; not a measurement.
{"formula": "Ba2LuIrO6", "space_group": "Fm-3m", "property": "relaxed structure and formation energy", "method": {"name": "r²SCAN", "program": "our DFT code", "known_error": "On oxides and halides in our tests, it missed measured formation enthalpies by 0.07 eV per atom and volumes by 1% on average. Its competing phases and elements may have used any of our builds. Put on one zero, their energies agreed within 0.13 meV per atom in nine of ten, but about one magnetic run in fifty ended in another state."}, "notes": ["A learned potential took the relaxation's first steps, and DFT finished it. No distortion of lower symmetry was looked for, except any that an order of spins or orbitals brings, so the crystal may be unstable against one.", "The values with spin–orbit coupling rest on a further run, with no atom moved and the spins started along c. All the others leave it out. In our tests on six compounds, our DFT code and VASP differed by 0.01 eV per atom on average in the coupling's effect on the formation energy.", "The hull is built from a list of measured and predicted phases of these elements, in the same method. Most of those were relaxed by a learned potential and then loosely by DFT, which in a few left the potential's cell as it was.", "In our tests the cohesive energies of 22 transition metals missed by 0.4 eV per atom on average, and a compound carries its elements' errors in proportion.", "The states at the Fermi level are averaged over about 0.1 eV.", "The formation energy is relative to bcc Ba, hcp Lu (ferromagnetic in r²SCAN, unlike the real metal; the moments lower that metal by about 25 meV per Lu atom), fcc Ir and O₂ molecules.", "The relaxed crystal is itself among the listed phases, one from the Materials Project.", "Without a U, r²SCAN can turn an insulating oxide or halide with moments into a metal.", "The magnetic orders were compared without spin–orbit coupling, which is strong on Ir, and can change which is lowest.", "r²SCAN can give a metal moments that are too large, or that the real one lacks, and can choose the wrong order."], "caution": "Some of these results are doubtful; see the notes after them.", "values": {"formation_energy_eV_per_atom": -2.635, "energy_above_hull_meV_per_atom": 0, "cohesive_energy_eV_per_atom": 5.89, "band_gap_eV": 0.0, "states_at_fermi_level_per_eV_per_atom": 0.3, "unenhanced_sommerfeld_coefficient_mJ_per_K2_per_mol_of_atoms": 0.72, "density_g_per_cm3": 8.62, "volume_Å3_per_atom": 14.22, "magnetic_order": "ferromagnetic", "kind_of_order_is_decided_in_this_method": true, "net_moment_μB_per_formula_unit": 2.0, "formation_energy_with_spin_orbit_eV_per_atom": -2.65, "band_gap_with_spin_orbit_eV": 0.0, "states_at_fermi_level_with_spin_orbit_per_eV_per_atom": 0.27, "dimensions_of_bonding": 3, "is_polar": false, "nearest_neighbours_Å": {"Ir–O": 1.97, "Lu–O": 2.17, "Ba–O": 2.93}, "neighbours": {"Ba": "12 O at 2.93 Å [BaO₁₂ cuboctahedron]", "Lu": "6 O at 2.17 Å [LuO₆ octahedron]", "Ir": "6 O at 1.97 Å [IrO₆ octahedron]", "O": "1 Ir at 1.97 Å, 1 Lu at 2.17 Å and 4 Ba at 2.93 Å"}, "shortest_distances_of_other_pairs_Å": {"Ba–Lu": 3.59, "Ba–Ir": 3.59}, "lowest_mixture_of_other_formulas": [{"formula": "Ba3Lu2IrO9", "space_group": "P-3m1", "share_of_atoms": 0.5, "formation_energy_eV_per_atom": -2.832, "structure_is_by_analogy": true}, {"formula": "Ba3LuIr2O9", "space_group": "P6_3/mmc", "share_of_atoms": 0.5, "formation_energy_eV_per_atom": -2.374, "structure_is_from": "the Materials Project"}], "energy_above_that_mixture_meV_per_atom": -32}, "structure": {"cell": {"a": 8.285}, "sites": [["Ba", "8c", 0.25, 0.25, 0.25], ["Lu", "4a", 0, 0, 0], ["Ir", "4b", 0.5, 0.5, 0.5], ["O", "24e", 0.2623, 0, 0]], "relaxed_in": "r²SCAN", "before_relaxation": {"source": "a calculated one from the Open Quantum Materials Database", "space_group": "Fm-3m", "cell": {"a": 8.278}, "sites": [["Ba", "8c", 0.25, 0.25, 0.25], ["Lu", "4a", 0, 0, 0], ["Ir", "4b", 0.5, 0.5, 0.5], ["O", "24e", 0.2607, 0, 0]]}}, "repeats": [{"of": "relaxation and ground state", "report": ["VASP relaxed Ba₂LuIrO₆ again in r²SCAN, from our DFT code's structure but with its own starting spins, with VASP's own PAW files and energies of the elements. Our DFT code's values are in brackets.", "It has space group Fm-3m, with a = 8.297 Å (8.285 Å), and no atom shifted by more than 0.004 Å within the cell.", "Formation energy: −2.633 eV per atom (−2.635).", "Volume: 14.28 Å³ per atom (14.22).", "Gap: 0.00 eV (0.00).", "Net moment: 2.00 μB per formula unit (2.00).", "Largest site moment: 0.85 μB (0.84).", "Magnetism: ferromagnetic, with a net moment of 2.00 μB per formula unit (μ₀M = 0.163 T). The moments within atomic spheres, whose radii are about 0.4 of each atom's shortest bond and so grow with it, are Ir 0.85, O 0.12 μB.", "This is the lowest state found from nine collinear starts. On the structure relaxed from parallel spins, rougher runs with fewer k-points give the states these energies in meV per Ir, by the share of Ir–Ir pairs that are opposed: parallel, 0; 1/4 at 5.87 Å, +21; half at 5.87 Å, +50; 2/3 at 5.87 Å, +103. With each relaxed and with the full k-points, the best other state of short period (half at 5.87 Å) lies 51 meV per Ir higher. An order that turns over less often, as with two layers up and two down, or unevenly, as with one spin in four, lies closer to parallel spins, at +23 meV per Ir with the full k-points, but isn't counted as the best other state. The list leaves out the state without moments, which lies at +285.", "The written symmetry leaves electrons in a partly filled degenerate level, so strains that split it were tried too, and led to this state. The crystal then relaxed back to that symmetry, or nearly."], "run_times": {"this_calculation": ["The learned potential PET-OMat, finite-difference Hessian to precondition DFT's relaxation, 4 runs: from 8 s (10 atoms) to 11 s (20 atoms) on 4 vCPUs, summing to 38 s."]}}], "notes_on_the_results": {"notes": ["Through its 12 O, Ba shares faces with 6 Ba, 4 Lu and 4 Ir, and corners with 12 Ba. Through its 6 O, Lu shares faces with 8 Ba, and corners with 6 Ir. Through its 6 O, Ir shares faces with 8 Ba, and corners with 6 Lu.", "No other structure of this formula was found to lie lower.", "The Ir ions lie on a symmetry axis and, by a rough count from the net moment, may have their d level partly filled. Uniform strains that split it led to no clearly lower state, but no run started from a Jahn–Teller distortion that alternates from ion to ion. So r²SCAN could have missed a gap that needs such a distortion, or an order of the orbitals or charges.", "By the formula's charges, its Ir has four 5d electrons, and in an octahedron spin–orbit coupling usually leaves such an ion with no moment (J = 0). So the real crystal may well have no moments on Ir, and no order of them. In our tests K₂OsBr₆ and Ba₂YIrO₆ kept their moments even with the coupling, though both are really non-magnetic (Warzanowski et al., doi:10.1103/PhysRevB.108.125120, 2023; and Hammerath et al., arXiv:1707.06027, 2017)."]}, "run_times": {"relaxation_and_ground_state": ["Our DFT code, r²SCAN single point, 13 runs: from 6 s (10 atoms, 6×6×6 k-mesh, light settings) to 28 s (10 atoms, 1,024 k-points, spin-polarised) on 4 vCPUs, summing to 2.8 min.", "Our DFT code, r²SCAN single point, 4 runs (spin-polarised): from 6 s (20 atoms, 108 k-points, light settings) to 36 s (40 atoms, 256 k-points) on 16 vCPUs (AMD EPYC), summing to 75 s.", "Our DFT code, r²SCAN relaxation, 4 runs (spin-polarised): from 7 s (10 atoms, 7×7×7 k-mesh, 4 steps) to 25 s (40 atoms, 100 k-points, 3 steps) on 16 vCPUs (AMD EPYC), summing to 68 s.", "Our DFT code, r²SCAN single point with band energies, 3 runs (10 atoms, 1,024 k-points, spin-polarised): from 9 s (bands at 22 k-points) to 16 s (bands at 183 k-points) on 16 vCPUs (AMD EPYC), summing to 35 s.", "Our DFT code, r²SCAN single point with band energies, 2 runs (10 atoms, 1,024 k-points, spin-polarised): 16 s (bands at 4 k-points) and 30 s (bands at 12 k-points) on 4 vCPUs.", "Our DFT code, r²SCAN single point with density of states (10 atoms, 5×5×5 k-mesh, 10×10×10 k-mesh for the density of states, spin-polarised): 13 s on 4 vCPUs (AMD EPYC).", "Our DFT code, r²SCAN+SOC single point with density of states (10 atoms, 5×5×5 k-mesh, 10×10×10 k-mesh for the density of states): 36 s on 16 vCPUs (AMD EPYC).", "Together these used 72 vCPU-minutes."]}}